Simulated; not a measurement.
{"formula": "Sn4Bi", "space_group": "P2_1/c", "property": "relaxed structure and formation energy", "method": {"name": "r²SCAN+rVV10", "program": "dft"}, "notes": ["A learned potential took the relaxation's first steps, and DFT finished it. No distortion of lower symmetry was looked for, except any that an order of spins or orbitals brings, so the crystal may be unstable against one.", "The values with spin–orbit coupling rest on a further run, with no atom moved. All the others leave it out.", "The hull is built from a list of measured and predicted phases of these elements, in the same method. Most of those were relaxed by a learned potential and then loosely by DFT, which in a few left the potential's cell as it was.", "Without spin–orbit coupling, which lowers free atoms of Tl, Pb, Bi and Po, the cohesive energy is too high.", "The states at the Fermi level are averaged over about 0.1 eV.", "A label such as Sn1 counts that element's sites, in the structure's order.", "The formation energy is relative to grey Sn and rhombohedral Bi."], "structure": {"cell": {"a": 6.696, "b": 6.991, "c": 6.953, "beta": 118.34}, "sites": [["Sn", "4e", 0.2188, 0.0891, 0.682], ["Sn", "4e", 0.3832, 0.7049, 0.9352], ["Bi", "2a", 0, 0, 0]], "relaxed_in": "r²SCAN+rVV10", "before_relaxation": {"source": "a calculated one from the Alexandria database", "space_group": "P2_1/c", "cell": {"a": 6.58, "b": 7.133, "c": 7.14, "beta": 116.98}, "sites": [["Sn", "4e", 0.2174, 0.0969, 0.6804], ["Sn", "4e", 0.3698, 0.7062, 0.9404], ["Bi", "2a", 0, 0, 0]]}}, "values": {"formation_energy_eV_per_atom": 0.129, "energy_above_hull_meV_per_atom": 129, "cohesive_energy_eV_per_atom": 3.15, "band_gap_eV": 0.0, "states_at_fermi_level_per_eV_per_atom": 0.48, "unenhanced_sommerfeld_coefficient_mJ_per_K2_per_mol_of_atoms": 1.14, "density_g_per_cm3": 7.93, "volume_Å3_per_atom": 28.65, "magnetic_order": "none", "formation_energy_with_spin_orbit_eV_per_atom": 0.134, "band_gap_with_spin_orbit_eV": 0.0, "states_at_fermi_level_with_spin_orbit_per_eV_per_atom": 0.49, "dimensions_of_bonding": 3, "is_polar": false, "nearest_neighbours_Å": {"Sn–Sn": 3.08, "Sn–Bi": 3.2}, "neighbours": {"Sn1": "5 Sn at 3.08 to 3.24 Å and 2 Bi at 3.20 and 3.24 Å", "Sn2": "7 Sn at 3.09 to 3.53 Å and 2 Bi at 3.23 and 3.48 Å", "Bi": "8 Sn at 3.20 to 3.48 Å"}, "lowest_mixture_of_other_formulas": [{"formula": "Sn", "share_of_atoms": 0.8}, {"formula": "Bi", "share_of_atoms": 0.2}], "energy_above_that_mixture_meV_per_atom": 129}, "notes_on_the_results": {"notes": ["Another structure of this formula, one built by analogy with a form of Pb₄Bi, in space group R-3m, lies 77 meV per atom above the crystal.", "No moments survive from a start with parallel spins."], "on_the_method": {"known_error": "On compounds with a large volume per atom in our tests, it missed measured formation enthalpies by 0.06 eV per atom and volumes by 1.7% on average. Its competing phases and elements may have used any of our builds. Put on one zero, their energies agreed within 0.13 meV per atom in nine of ten, but about one magnetic run in fifty ended in another state."}}, "run_times": {"relaxation_and_ground_state": ["The learned potential PET-MAD, first guess at the structure, which DFT may not use (10 atoms): 12 s on 4 vCPUs (Intel Xeon).", "r²SCAN+rVV10 single point, 2 runs (10 atoms): 8 s (5×5×5 k-mesh, light settings) and 25 s (32 k-points, spin-polarised) on 4 vCPUs.", "r²SCAN+rVV10 single point, 2 runs (10 atoms): 14 s (5×5×5 k-mesh, spin-polarised, light settings) and 15 s (7×7×7 k-mesh) on 16 vCPUs (Intel Xeon).", "r²SCAN+rVV10 relaxation, 2 runs (10 atoms): 25 s (128 k-points, 6 steps) and 48 s (7×7×7 k-mesh, 8 steps) on 16 vCPUs (Intel Xeon).", "r²SCAN+rVV10 single point with band energies (10 atoms, 180 k-points, bands at 218 k-points): 22 s on 16 vCPUs (AMD EPYC).", "r²SCAN+rVV10 single point with density of states (10 atoms, 90 k-points, 720-point k-mesh for the density of states): 17 s on 16 vCPUs (Intel Xeon).", "r²SCAN+rVV10+SOC single point with density of states (10 atoms, 90 k-points, 720-point k-mesh for the density of states): 30 s on 16 vCPUs (AMD EPYC).", "Together these used 49 vCPU-minutes."]}}